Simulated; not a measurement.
{"title": "Diffusion of Ni through CsCl-type RuSi, by Si vacancies", "series": ["Guests in CsCl-type RuSi, on the Si site", "Ni in silicides, on a non-metal's site"], "method": "Plane-wave PAW DFT in our DFT code, in a neutral periodic cell of the ideal crystal, of fixed size, at 0 K, with no zero-point energy or spin–orbit coupling. The learned potential PET-OMat-S 1.0 proposed starting structures, and gives none of the values. r²SCAN relaxed them with quicker settings: a 2×2×2 k-mesh, a smearing of 0.2 eV, coarser grids, larger cores for a host's late metals, and plane waves that fade out around 390 eV. r²SCAN's energies are single points at those structures, on a 6×6×6 mesh (interpolated from a coarser one) with that cutoff at 510 eV and a search for lower electronic and magnetic states, and are extrapolated from a smearing of 0.1 eV to none. PBEsol, RPBE and optB86b-vdW gave single points on the coarse mesh, with spin only where r²SCAN has moments and with those structures stretched to each one's own lattice, and take r²SCAN's correction for the mesh.", "search": "The potential found 13 forms and tried 84 paths between them. r²SCAN then made 13 relaxations, screened the saddles that could matter by single points, and made 3 climbing-image elastic bands, from bent starts. No saddle's vibrations were calculated. The search allows one vacancy, within 5.3 Å of the guest, and at most one host atom on a wrong site, so it leaves out clusters of vacancies. This is diffusion through the perfect lattice, while in a real film grain boundaries are often much faster.", "definitions": "The migration barrier is the highest saddle of the lowest path found on which the guest can travel without end, over the defect's lowest form. The pair has to travel as a whole, so the vacancy must also get round the guest, or leave it and come back. A binding energy is positive where the two attract. The activation energies are the highest saddle over the lone guest on its site, with and without the cost of making the vacancy, and hold at low temperature while few guests are paired. But where a vacancy costs less than the binding energy, most guests on these sites are paired in equilibrium, so the one with equilibrium vacancies counts from the pair, and equals the migration barrier. Clusters aren't allowed for. A guest that prefers another sort of site has to pay that difference too. A removed host atom goes to a reservoir at either of two limits. Each is where the host meets that pure element (hexagonal close-packed Ru; diamond-cubic Si) or, if that comes first, where the other element's vacancies cost nothing. Each method has its own limits, which are named as in r²SCAN. These are outer bounds, which ignore antisites, the host's other compounds and any that the guest would form. A relaxation volume is by how much the defect would swell a free crystal, and directions are on the conventional cell's three axes.", "known_errors": "Against measurements, the main method's activation energies with equilibrium vacancies, taken at a pure element's chemical potential or midway between the two and not at these records' narrower limits, were 51% off on average (2.25 eV, and at worst 101% too high, for Mo in MoSi₂) for 10 cases in TiC, ZrC, NbC, NiAl, MoSi₂, TiSi₂, CoSi₂ and TiN, and 9 were too high. That misses our mark for the values. The other functionals erred alike. The cell's size and the search's limits explain a part. The rest, which wasn't tested, is probably that real samples are off stoichiometry, and diffuse by clusters of defects or along boundaries. So diffusion in a real film may be many decades faster. The barrier wasn't checked apart from the other terms. In tests, a final mesh 1.6 times as dense moved 9 barriers by 0.01 eV on average (0.4% of their size, and 0.03 eV at most), and 21 vacancies' formation energies by 0.03 eV on average (1.4% of their size, and 0.13 eV at most). Cells of twice the size moved 14 barriers by 0.09 eV on average (3.0% of their size, and 0.39 eV at most), and 12 vacancies' formation energies by 0.07 eV on average (2.3% of their size, and 0.29 eV at most). VASP in our DFT code's place moved 7 barriers by 0.01 eV on average (0.3% of their size, and 0.02 eV at most), and 4 vacancies' formation energies by 0.01 eV on average (0.3% of their size, and 0.02 eV at most). The search can miss a lower path or form. Of 53 routes that a test searched again, twice as hard and with other potentials, 4 ended with a saddle or a resting form over 0.1 eV lower, and 2 with one that much higher, by up to 23% of the barrier. Binding energies are less sure in proportion. The denser mesh moved 7 of them by 0.03 eV on average (9% of their size, and 0.06 eV at most), and the larger cells moved 10 by 0.04 eV (10%, and 0.14 eV at most).", "doubts": ["Some of these results are doubtful; see the notes after them."], "host": {"name": "CsCl-type RuSi", "structure": "CsCl type", "space_group": "Pm-3m (221)", "r²SCAN lattice constants, Å": [2.914, 2.914, 2.914], "r²SCAN bulk modulus, GPa": 279, "supercell": "108 sites, at least 12.36 Å from their images", "formation energy, eV per atom": {"r²SCAN": -0.65, "PBEsol": -0.71, "RPBE": -0.6, "optB86b-vdW": -0.59}, "r²SCAN mean Bader charges, e": {"Ru": -0.78, "Si": 0.78}, "r²SCAN chemical potentials, in eV from the pure elements'": {"Si-rich": {"Ru": -1.3, "Si": 0.0}}}, "values": {"migration barrier, eV": {"r²SCAN": 2.88, "PBEsol": 2.99, "RPBE": 2.65, "optB86b-vdW": 2.71}, "vacancy's formation energy, eV": {"against pure Si": {"PBEsol": 0.92, "RPBE": 0.47, "optB86b-vdW": 0.6}, "Ru-rich (where Si vacancies cost nothing)": {"r²SCAN": 0.0, "PBEsol": 0.0, "RPBE": 0.0, "optB86b-vdW": 0.0}, "Si-rich": {"PBEsol": 0.92, "RPBE": 0.47, "optB86b-vdW": 0.6}}, "activation energy with equilibrium vacancies, eV": {"Ru-rich (where Si vacancies cost nothing)": {"r²SCAN": 3.1, "PBEsol": 3.14, "RPBE": 2.75, "optB86b-vdW": 2.81}, "Si-rich": {"r²SCAN": 3.37, "PBEsol": 4.06, "RPBE": 3.22, "optB86b-vdW": 3.42}}, "binding energy of the lowest pair, eV": {"r²SCAN": -0.22, "PBEsol": -0.15, "RPBE": -0.11, "optB86b-vdW": -0.11}, "activation energy at a fixed concentration of vacancies, eV": {"r²SCAN": 3.1, "PBEsol": 3.14, "RPBE": 2.75, "optB86b-vdW": 2.81}, "r²SCAN binding energy of a pair 5.05 Å apart, partly with the quicker settings, eV": -0.34, "the path's highest hop that moves the guest": {"in which": "the guest moves 2.8 Å", "its top over the lowest pair, eV": {"r²SCAN": 2.88, "PBEsol": 2.99, "RPBE": 2.65, "optB86b-vdW": 2.71}}, "directions": "That barrier is for travel in all three dimensions."}, "rates": {"about": "Each is log₁₀ of a rate in s⁻¹, as ν exp(−E/kT) with that functional's energy. ν is 5.3 THz, the frequency in a sine-shaped well of the limiting hop's r²SCAN height, length and mass. That leaves out the entropy and the number of equivalent hops, which can add two or more decades, and an error of 0.1 eV is 0.75 decades at 400 °C.", "one pair's passages over the highest saddle": {"100 °C": {"r²SCAN": -26.2, "PBEsol": -27.6, "RPBE": -23.0, "optB86b-vdW": -23.9}, "400 °C": {"r²SCAN": -8.8, "PBEsol": -9.6, "RPBE": -7.1, "optB86b-vdW": -7.6}, "800 °C": {"r²SCAN": -0.8, "PBEsol": -1.3, "RPBE": 0.3, "optB86b-vdW": -0.0}}}, "the lowest form, in r²SCAN": {"form": "The guest is on a site of Si, 0.0 Å from its centre. Empty site: Si (4.1 Å from the guest).", "guest's nearest atoms' distances, Å": {"Ru": [2.54, 2.54, 2.57, 2.57, 2.57, 2.57, 2.57, 2.57], "Si": [2.85, 2.85, 2.86, 2.86, 2.87, 2.87]}, "guest's Bader charge, e": 0.19, "guest's Bader volume, Å³": 9.8, "guest's moment, μB": 0.87, "relaxation volume, Å³": -7.0, "atoms around the guest (x y z from it, Å)": "Ru 1.44 -1.51 1.44; Ru 1.44 1.51 1.44; Ru -1.48 1.48 -1.48; Ru -1.48 -1.48 -1.48; Ru 1.48 1.47 -1.50; Ru -1.49 -1.47 1.48; Ru -1.49 1.47 1.48; Ru 1.48 -1.47 -1.50; Si 0.01 2.85 0.01; Si 0.01 -2.85 0.01; Si 0.09 0.00 2.86; Si 2.86 0.00 0.09; Si 0.00 0.00 -2.87; Si -2.87 0.00 0.00"}, "the highest saddle, in r²SCAN": {"on a hop in which": "the guest moves 2.8 Å", "guest's nearest atoms' distances, Å": {"Ru": [2.31, 2.31, 2.31, 2.31]}, "guest's Bader charge, e": 0.18, "guest's Bader volume, Å³": 12.5, "guest's moment, μB": 0.95, "relaxation volume, Å³": 0.5, "atoms around the guest (x y z from it, Å)": "Ru -1.62 0.01 -1.64; Ru -1.62 0.00 1.64; Ru 1.63 0.00 1.64; Ru 1.64 0.01 -1.63; Si -2.83 -1.44 0.00; Si -2.83 1.44 0.00; Si 0.01 -1.44 -2.84; Si 0.01 1.45 -2.84; Si 2.85 -1.44 0.01; Si 2.85 1.45 0.00; Si 0.01 -1.44 2.85; Si 0.01 1.45 2.85"}, "path": {"about": "Energies here are r²SCAN's with the quicker settings, over form A, which is the lowest with the final ones. These hops can be repeated without end, and each round advances the guest by 2.06 Å along [1 0 -1] on average.", "forms": {"A": {"energy, eV": 0.0, "form": "The guest is on a site of Si, 0.0 Å from its centre. Empty site: Si (4.1 Å from the guest)."}, "B": {"energy, eV": 0.37, "form": "The guest is on a site of Si, 0.05 Å from its centre. Empty site: Si (2.9 Å from the guest)."}}, "hops": [{"from": "A", "to": "B", "in which": "an atom of Si moves 2.73 Å", "top, eV": 1.98}, {"from": "B", "to": "B", "in which": "the guest moves 2.8 Å", "top, eV": 3.02}, {"from": "B", "to": "A", "in which": "an atom of Si moves 2.73 Å", "top, eV": 1.98}]}, "notes_on_the_results": {"doubts": ["In r²SCAN the guest and a vacancy on the Si sites still repel by 0.34 eV when 5.05 Å apart. If that comes from the cell's size, that site's solution, binding and activation energies are off by up to as much."]}, "run_times": ["r²SCAN relaxation of the perfect supercell, in our DFT code (108 atoms): 90 s on 16 vCPUs (Intel Xeon).", "r²SCAN single points at the full cutoff, on the fine mesh with a search for lower electronic states, and on the coarse mesh, in our DFT code, 5 runs (107 to 108 atoms): 36 to 74 s each on one H100.", "single points in PBEsol, RPBE, optB86b-vdW, in our DFT code, 4 runs (107 to 108 atoms): 10 to 55 s each on one H100.", "relaxations of a reference crystal or molecule in each functional, in our DFT code, 8 runs (1 to 8 atoms): 6 to 19 s each on 8 vCPUs (AMD EPYC).", "a search for forms and paths with the learned potential PET-OMat-S 1.0, which only proposes structures (107 atoms): 732 s on 8 vCPUs (AMD EPYC).", "a stretch of the search for the lowest path, which is many r²SCAN relaxations and elastic bands, in our DFT code (107 atoms): 168 s on one H100.", "a search for single sites' forms with the learned potential PET-OMat-S 1.0, which only proposes structures, 2 runs (107 to 108 atoms): 34 to 144 s each on 4 vCPUs (Intel Xeon).", "r²SCAN relaxations of one site, in our DFT code, 2 runs (107 to 108 atoms): 81 to 245 s each on 8 vCPUs (AMD EPYC, AMD EPYC 9755)."]}